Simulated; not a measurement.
{"material": "amorphous Si₂₀In₁₃Te₆₇", "nominal_atomic_percent": {"In": 13.0, "Si": 20.0, "Te": 67.0}, "how_its_cells_were_made": "A learned potential (a NEP) cooled 6 melts of about 100 atoms (starting temperature 1200 K) at 0.7 K/ps, under 0.3 GPa, and another, PET-MAD, annealed them. VASP, in r²SCAN+rVV10 without spin, then relaxed each glass's atoms and volume at 0 K. The melts were cooled under a load, which was chosen to bring six trial glasses near their measured densities. So fast a quench leaves more disorder than a real glass has, and the composition may really crystallise or unmix.", "cell": "Number 2 of 6. One cell's values scatter about the glass's.", "atoms_in_the_cell": {"In": 14, "Si": 20, "Te": 68}, "structure": {"method": "A learned potential's quench, last relaxed in r²SCAN+rVV10 by our DFT code.", "cubic_cell_side_angstrom": 15.372, "positions_angstrom": {"In": [[14.59, 7.7, 8.77], [14.88, 10.61, 12.65], [0.58, 14.02, 8.49], [13.67, 3.15, 14.36], [6.78, 7.05, 10.13], [14.89, 14.69, 14.07], [10.56, 4.94, 12.16], [4.75, 15.0, 8.9], [7.94, 12.33, 10.72], [2.63, 11.99, 10.96], [10.72, 5.71, 1.11], [2.87, 8.77, 14.78], [3.39, 8.04, 8.51], [13.74, 4.06, 3.94]], "Si": [[9.83, 2.57, 8.94], [6.38, 7.18, 6.15], [7.74, 8.04, 2.73], [6.55, 12.97, 1.33], [4.28, 5.09, 12.65], [2.32, 2.21, 3.2], [8.71, 14.5, 7.05], [12.91, 8.42, 3.7], [2.4, 1.99, 7.01], [4.57, 13.0, 13.59], [2.18, 3.06, 14.94], [14.66, 9.68, 1.44], [14.4, 11.82, 5.28], [2.61, 5.55, 9.1], [12.15, 4.38, 7.57], [5.87, 9.46, 2.38], [9.36, 14.39, 4.1], [10.75, 8.98, 10.9], [11.12, 1.57, 1.73], [11.19, 12.08, 12.53]], "Te": [[1.04, 9.8, 8.01], [12.36, 12.24, 10.25], [1.13, 4.52, 3.32], [10.44, 0.16, 8.57], [6.2, 6.68, 12.8], [3.99, 7.86, 5.65], [12.45, 5.74, 14.15], [4.88, 1.75, 7.13], [2.19, 6.4, 13.19], [5.98, 14.64, 14.94], [12.31, 0.94, 13.24], [9.35, 3.26, 1.27], [0.26, 5.38, 9.94], [13.67, 13.5, 7.01], [13.2, 8.45, 11.19], [9.31, 13.78, 12.63], [5.79, 11.08, 4.37], [3.93, 7.92, 1.84], [0.69, 2.69, 12.95], [7.79, 3.13, 10.33], [15.16, 13.24, 11.16], [6.54, 10.69, 0.26], [5.85, 9.47, 9.01], [3.9, 3.85, 10.47], [13.57, 2.21, 1.69], [15.32, 7.98, 3.23], [4.76, 2.5, 3.23], [4.63, 3.23, 14.33], [1.35, 10.99, 5.28], [1.37, 5.3, 0.51], [3.17, 14.77, 12.37], [11.68, 6.09, 3.79], [9.99, 9.84, 13.09], [12.05, 3.34, 10.01], [0.4, 11.95, 1.61], [1.79, 9.21, 10.98], [11.35, 0.56, 4.03], [8.79, 2.94, 12.91], [12.41, 6.84, 7.22], [1.28, 0.8, 5.05], [4.36, 4.91, 4.82], [5.55, 11.31, 11.92], [9.76, 3.96, 6.84], [10.02, 12.71, 5.85], [5.53, 0.49, 11.42], [6.91, 13.16, 8.18], [12.13, 9.65, 1.64], [8.55, 7.35, 0.46], [15.3, 8.51, 14.72], [12.91, 12.16, 14.35], [2.08, 4.57, 6.72], [13.88, 13.16, 3.2], [1.82, 1.02, 1.04], [7.21, 5.92, 4.08], [7.85, 9.2, 6.54], [10.85, 15.12, 15.37], [12.66, 9.95, 5.76], [13.79, 2.83, 6.46], [1.21, 1.32, 9.1], [9.96, 10.73, 9.21], [9.68, 6.8, 10.14], [2.5, 11.57, 14.2], [9.48, 9.2, 4.06], [6.19, 5.42, 7.96], [4.67, 13.16, 2.94], [9.04, 13.12, 1.95], [3.12, 12.83, 8.15], [7.44, 0.26, 5.16]]}}, "density": {"method": "The volume that VASP's r²SCAN+rVV10 gave after the learned potential's quench.", "known_error": "It was about 4% under the measured density in 32 chalcogenide glasses and films.", "g_per_cm3": 4.96}, "thermal_conductivity": {"method": "Calculated by the harmonic theory of Allen and Feldman, in r²SCAN+rVV10 without spin, by our plane-wave PAW DFT code. That relaxed the cell's atoms again at its volume, to 0.003 eV/Å, and found its force constants by perturbation theory, at 300 eV and Γ. They were interpolated to 4×4×4 wavevectors, with the long-ranged forces of the Born charges. A mode's diffusivity sums its couplings to the others by the heat flux, and we gave that sum's delta function a Gaussian's standard deviation of 0.31 meV, which is four spacings of the lower half of the modes. The modes have Bose–Einstein statistics, and the structure is frozen at every temperature. Anharmonicity, the long free paths of sound waves, any electrons' heat and a film's interfaces are left out.", "known_error": "It usually reads low, and it failed its check on changes. For about 35 chalcogenide glasses and films at room temperature, it gave a median of about 0.75 of the measured value, and 0.6 to 1.15 for eight in ten. Most bulk selenides read about 0.7, as did Ge₂Sb₂Te₅, the best-measured film, while one laboratory's films and two Te-rich glasses mostly read high. It followed the changes among bulk Ge–Ga–Se glasses, but among like tellurides it did worse than assuming none. Other temperatures are unchecked, and many such glasses soften or crystallise below 600 K.", "at_300_k_w_per_m_k": 0.119, "along_x_y_and_z_at_300_k_w_per_m_k": [0.112, 0.0997, 0.146], "by_temperature_w_per_m_k": {"100 K": 0.111, "150 K": 0.115, "200 K": 0.117, "250 K": 0.119, "300 K": 0.119, "400 K": 0.12, "500 K": 0.12, "600 K": 0.121}}, "dielectric_response": {"method": "Perturbation theory in r²SCAN+rVV10 by our DFT code, on one shifted k-point, with the ions' part from the harmonic modes at Γ. One soft mode can dominate that part in a cell.", "known_error": "These weren't checked against measurements, and defect levels in a quenched cell's gap can inflate them. In 99 chalcogenide cells the electronic constant was a median 6% above that of a method in VASP, and the static one 9%. In this cell, the program warned that the k-points may be too few for this response.", "electronic_dielectric_constant": 11.6, "static_dielectric_constant": 18.9, "mean_born_charges_e": {"In": 2.6, "Si": 2.1, "Te": -1.15}}, "run_times": ["r²SCAN+rVV10 relaxation, perturbation theory with a field and Allen–Feldman sums in our DFT code (102 atoms): 3,477 s on 16 vCPUs (AMD EPYC)."]}